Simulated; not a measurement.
{"formula": "Ba3SnP3", "space_group": "P2_1/c", "property": "point defect", "of": {"defect": "Si on P's site", "site": ["P", "4e", 0.3407, 0.0314, 0.0806]}, "method": {"name": "HSE06 supercell at one k-point, with the atoms held where r²SCAN+rVV10 left them after a search in PBEsol, and corrected for its size", "program": "VASP 6.6.1, with our DFT code for the band gap and the permittivities, and pydefect 0.10.1 for the correction"}, "notes": ["Charges from +3 to −1 were calculated, in a supercell of 56 atoms whose images lie 9.5 Å apart. There, at one mean-value k-point, away from Γ, VASP relaxed 19 defect structures with PBEsol, and then, with r²SCAN+rVV10, the best at each charge that the defect held. A relaxation stops, often at its first step in the second functional, once it is predicted to gain under 4 meV more in the first or 8 meV in the second, and that gain is counted. One that runs out of steps may have up to 50 meV left. The size correction (after Kumagai and Oba) uses a static permittivity of 21 to 28 by axis. Of three sites it is on the one that is lowest at a charge of −1, by 0.24 and 0.34 eV in PBEsol. Its other charges were started only there, and on another site its levels may differ.", "VASP then ran HSE06 on four of the defect's structures and on the perfect cell, with the atoms held. Those are the states that were stable in r²SCAN or might become so, and the hybrid hasn't tested any other charge. The valence-band top is the perfect cell's highest level, moved by r²SCAN's step from its k-point to the true top, and the gap of 1.4 eV is HSE06's by our DFT code. These values leave out spin–orbit coupling, which hardly changes the ground state's gap.", "Only the nearest neighbours are listed, so longer bonds may be left out."], "caution": "Some of these results are doubtful; see the notes after them.", "values": {"host_band_gap_eV": 1.38, "stable_charges": [0, -1], "further_charges_may_be_stable": true, "transition_levels": [{"charges": "0/-1", "above_valence_band_eV": 0.45, "below_conduction_band_eV": 0.92}]}, "structure": {"cell": {"a": 8.819, "b": 12.697, "c": 8.625, "beta": 114.23}, "sites": [["Ba", "4e", 0.0001, 0.1648, 0.0088], ["Ba", "4e", 0.2321, 0.5696, 0.2016], ["Ba", "4e", 0.4396, 0.2053, 0.821], ["Sn", "4e", 0.3354, 0.5062, 0.8616], ["P", "4e", 0.1664, 0.1322, 0.433], ["P", "4e", 0.2574, 0.6972, 0.8749], ["P", "4e", 0.3407, 0.0314, 0.0806]], "relaxed_in": "r²SCAN+rVV10", "starting_structure": "a calculated one from the Materials Project"}, "ground_state": {"method": "r²SCAN+rVV10", "program": "our DFT code", "energy_above_hull_meV_per_atom": 0, "magnetic_order": "none"}, "notes_on_the_results": {"notes": ["A charge of +2 isn't counted, since its last carriers are probably the band's own, which only so small a cell holds near the defect.", "As the Fermi level rises through the gap, the defect's charge seems to go from +2 to 0, then −1. (+2/0) isn't settled: at a charge of +1, a further electron may well be held like the one before it, but this method can't show by how much. Whatever that state's energy, the charges +2 and 0 cross 0.04 eV above the valence-band top and 1.34 eV below the conduction-band bottom. The charge of 0 may not be stable at all, since the state at a charge of +1 may lie lower. (0/−1) lies 0.45 eV above the valence-band top and 0.92 eV below the conduction-band bottom.", "Counting from the valence-band top, the study from r²SCAN+rVV10's energies, in the same gap, has (0/−1) not settled.", "At a charge of −1, it has 1 Sn at 2.52 Å, where P had 1 Sn at 2.49 Å. At a charge of 0, with one unpaired electron and 45% of the atoms' spin on one Si, it has 1 Sn at 2.56 Å, where P had 1 Sn at 2.49 Å. At a charge of +2, with one unpaired electron and 51% of the atoms' spin on one Si, three P and two Sn, it has 1 P at 2.44 Å and 1 Sn at 2.73 Å, where P had 1 Sn at 2.49 Å, and lies 0.5 Å off the site, and one P atom has moved 0.8 Å towards the defect's site.", "In HSE06 some of the charge is in a band at a charge of +3, so that state is left out.", "At a charge of +2 a carrier has a wide orbital, which in so small a cell gains up to 0.07 eV too much by exchange with itself, so it may be bound that much less. At a charge of 0 the structure wasn't relaxed in the hybrid, and may spread the hole too far in so polar a crystal, so its level may be deeper.", "The remaining notes are on the crystal's structure and ground state.", "At its size, the gap in r²SCAN+rVV10 is typically 20 to 40% too narrow, by our tests, and can be under half the real one."], "on_the_method": {"known_error": "Only two deep acceptors' levels were checked, which were 0.06 and 0.13 eV deeper than measured."}}, "run_times": {"this_property": ["Our DFT code, r²SCAN single point (28 atoms, 12 k-points): 24 s on 4 vCPUs (AMD EPYC).", "Our DFT code, r²SCAN single point (28 atoms, 48 k-points): 22 s on 16 vCPUs (AMD EPYC).", "Our DFT code, r²SCAN single point with band energies, 3 runs (28 atoms, 12 k-points): from 11 s (bands at 10 k-points) to 31 s (bands at 49 k-points) on 16 vCPUs (AMD EPYC), summing to 57 s.", "Our DFT code, HSE06 single point with band energies (28 atoms, 10 k-points, bands at 6 k-points): 6.3 min on 32 vCPUs (AMD EPYC).", "Our DFT code, r²SCAN single point with band energies (28 atoms, 24 k-points, bands at 4 k-points): 14 s on 16 vCPUs (AMD EPYC).", "Our DFT code, r²SCAN DFPT Γ-point phonons, permittivity and Born charges with their ground state (28 atoms, 32 k-points, further k-points of its own for the field's response): 6.4 min on 16 vCPUs (AMD EPYC).", "pydefect, finite-size charge corrections, 26 runs: 2 to 3 s each on 4 vCPUs, summing to 62 s.", "Its runs, timed or not, include those on the perfect crystal, and the semilocal search for the defect's structures."]}}